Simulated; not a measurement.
{"formula": "Co2PdPt9", "space_group": "P4/mmm", "property": "magnetic moments under pressure", "method": {"name": "r²SCAN, from cells of slightly less and more volume with the shape and atoms relaxed, at 0 K", "program": "dft", "known_error": "In our tests of r²SCAN on three strongly magnetic metals, the net moment's fall with pressure was within 12% of the measured one in two of them, but three times too small in YFe₂, and in 29 crystals whose d ln m/d ln V was 1 or more, another meta-GGA found no magnetic order in half, and typically differed by a factor of two in the rest."}, "notes": ["The values leave out spin–orbit coupling.", "The remaining notes are on the crystal's structure and ground state.", "r²SCAN can give a metal moments that are too large, or that the real one lacks, and can choose the wrong order."], "structure": {"cell": {"a": 3.888, "c": 11.68}, "sites": [["Co", "2g", 0, 0, 0.3334], ["Pd", "1a", 0, 0, 0], ["Pt", "1c", 0.5, 0.5, 0], ["Pt", "2e", 0, 0.5, 0.5], ["Pt", "2h", 0.5, 0.5, 0.3364], ["Pt", "4i", 0, 0.5, 0.1728]], "relaxed_in": "r²SCAN", "starting_structure": "a calculated one from the Alexandria database"}, "values": {"log_moment_slope_with_log_volume": 0.57, "hydrostatic_bulk_modulus_GPa": 245}, "ground_state": {"method": "r²SCAN", "program": "dft", "energy_above_hull_meV_per_atom": 0, "magnetic_order": "ferromagnetic"}, "notes_on_the_results": {"notes": ["With 2% less and more volume (steps of 0.02 in ln V), and the shape and atoms relaxed, in the same magnetic order, the pressure changes by +5.17 and −4.64 GPa, which is a bulk modulus of 245 GPa. Each 1% of volume changes a by 0.33% and c by 0.33%.", "The integral of the spin density's size, which is 0.63 μB per atom, changes by −1.11% when squeezed and by +1.19% when stretched, so d ln m/d ln V is 0.57. The net moment changes by −0.073 and +0.079 μB per formula unit."]}, "run_times": {"this_property": ["r²SCAN relaxation in a fixed cell, 5 runs (12 atoms, 486 k-points, spin-polarised): from 32 s (2 steps) to 55 s (4 steps) on 16 vCPUs (Intel Xeon), summing to 3.6 min."]}}